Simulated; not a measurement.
{"formula": "YTiO3", "space_group": "Pnma", "property": "the elastic constants, and the bulk, shear and Young's moduli", "method": {"name": "small strains, starting from the crystal as relaxed in r²SCAN", "program": "VASP 6.6.1", "run_in": "r²SCAN", "as_run": ["VASP strained the relaxed crystal, in r²SCAN."], "in_general": "The cell is strained slightly along each independent direction, its atoms are relaxed, and the elastic constants are read from the stresses, in the ground state's own method and magnetic order. The moduli are Hill's means for a dense polycrystal at 0 K. They say how a perfect crystal gives at first, and nothing of when it yields or breaks. Our DFT code, VASP or ABINIT gives the forces and stresses, and our own scripts fit the constants to them. Outside our DFT code they also relax the atoms, and they correct VASP's stress for its cutoff."}, "notes": ["VASP strained the relaxed crystal, in r²SCAN."], "values": {"bulk_modulus_in_GPa": null, "shear_modulus_in_GPa": null, "Young's_modulus_in_GPa": null}, "structure": {"cell": {"a": 5.709, "b": 7.596, "c": 5.308}, "sites": [["Y", "4c", 0.0751, 0.25, 0.4763], ["Ti", "4a", 0, 0, 0], ["O", "4c", 0.4569, 0.25, 0.6223], ["O", "8d", 0.1924, 0.5572, 0.6905]], "relaxed_in": "r²SCAN", "starting_structure": "a measured one from the Crystallography Open Database"}, "notes_on_the_results": {"notes": ["Stiffness: no result. A strained cell's calculation didn't finish."]}, "run_times": {"this_calculation": ["The learned potential PET-OMat, finite-difference Hessian to precondition DFT's relaxation (20 atoms): 11 s on 4 vCPUs (AMD EPYC).", "VASP, r²SCAN relaxation in a fixed cell for the elastic constants, unfinished (20 atoms, 880 k-points, spin-polarised): 5.0 h on 32 vCPUs (AMD EPYC).", "Together these used 160 vCPU-hours."]}}